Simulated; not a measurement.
{"formula": "Hg2BrCl", "space_group": "I4mm", "property": "effective masses", "method": {"name": "r²SCAN+rVV10 without spin–orbit coupling or phonons, as the bare bands' conductivity masses, averaged over each edge's carriers at 300 K", "program": "The DFT code and BoltzTraP2 26.3.1", "known_error": "We have no test on crystals of molecules, whose masses depend strongly on the functional, and whose real carriers often hop as small polarons."}, "notes": ["A carrier's mass is the harmonic mean over directions.", "The distance to the next band is the least at one k-point, among the states within 0.1 eV of the edge.", "Coordinates of k are in the reciprocal axes of the conventional cell.", "The remaining notes are on the crystal's structure and ground state.", "In a crystal of molecules, the gap in r²SCAN+rVV10 was typically 35 to 45% narrower than by G₀W₀ in our tests."], "structure": {"cell": {"a": 4.522, "c": 11.117}, "sites": [["Hg", "2a", 0, 0, 0], ["Hg", "2a", 0, 0, 0.231], ["Br", "2a", 0, 0, 0.4624], ["Cl", "2a", 0, 0, 0.7786]], "relaxed_in": "r²SCAN+rVV10", "starting_structure": "a calculated one from the Open Quantum Materials Database"}, "values": {"electron_mass_mₑ": 0.46, "electron_masses_by_direction_mₑ": {"in the ab plane": 0.94, "along c": 0.22}, "electron_density_of_states_mass_mₑ": 0.92, "effective_density_of_conduction_states_at_300_K_per_cm3": 2.2e+19, "conduction_bottom_at": "near k = (0, 0, 0.63)", "distance_to_the_next_conduction_band_eV": 4.03, "hole_mass_mₑ": 1.0, "hole_masses_by_direction_mₑ": {"in the ab plane": 0.72, "along c": 11}, "hole_density_of_states_mass_mₑ": 3.9, "effective_density_of_valence_states_at_300_K_per_cm3": 1.9e+20, "valence_top_at": "near k = (0.46, 0, 0)", "distance_to_the_next_valence_band_eV": 0.72}, "ground_state": {"method": "r²SCAN+rVV10", "program": "dft", "energy_above_hull_meV_per_atom": 3, "magnetic_order": "none"}, "run_times": {"this_property": ["r²SCAN+rVV10 single point with band energies, 7 runs (4 atoms, 75 k-points): from 7 s (bands at 1 k-point) to 21 s (bands at 320 k-points) on 4 vCPUs (Intel Xeon), summing to 98 s.", "BoltzTraP2, band interpolation and Boltzmann transport (4 atoms, 2 bands, 649 irreducible k-points): 28 s on 4 vCPUs (Intel Xeon).", "Together these used 8.4 vCPU-minutes."]}}